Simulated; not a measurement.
{"formula": "ZnNiTi(PO4)3", "space_group": "R3c", "property": "relaxed structure and formation energy", "method": {"name": "r²SCAN+U (U = 2.4 eV on Ni and 1.4 eV on Ti)", "program": "dft", "known_error": "On oxides and halides with a U in our tests, it missed measured formation enthalpies by 0.03 eV per atom and volumes by 1% on average. Its competing phases and elements may have used any of our builds. Put on one zero, their energies agreed within 0.13 meV per atom in nine of ten, but about one magnetic run in fifty ended in another state."}, "notes": ["A learned potential took the relaxation's first steps, and DFT finished it. No distortion of lower symmetry was looked for, except any that an order of spins or orbitals brings, so the crystal may be unstable against one.", "The hull is built from a list of measured and predicted phases of these elements, in the same method. Most of those were relaxed by a learned potential and then loosely by DFT, which in a few left the potential's cell as it was.", "The energies of the metals with a U, and of O₂, F₂ and Cl₂, each have a shift that is fitted to measured formation enthalpies.", "A label such as O1 counts that element's sites, in the structure's order.", "The formation energy is relative to hcp Zn, Ni's fitted energy, Ti's fitted energy, black P (measured enthalpies usually start from red P or else from white P, which lies higher) and O₂'s fitted energy.", "r²SCAN+U can choose the wrong magnetic order, or give one to a crystal that really has none."], "caution": "Some of these results are doubtful; see the notes after them.", "structure": {"cell": {"a": 8.508, "c": 20.428}, "sites": [["Zn", "6a", 0, 0, -0.0002], ["Ni", "6a", 0, 0, 0.1389], ["Ti", "6a", 0, 0, 0.354], ["P", "18b", 0.0389, 0.3741, 0.4127], ["O", "18b", 0.0058, 0.192, 0.8075], ["O", "18b", 0.0219, 0.1847, 0.4216], ["O", "18b", 0.1325, 0.4697, 0.3504], ["O", "18b", 0.1689, 0.4858, 0.74]], "relaxed_in": "r²SCAN+U (U = 2.4 eV on Ni and 1.4 eV on Ti)", "before_relaxation": {"source": "a calculated one from the Alexandria database", "space_group": "R3c", "cell": {"a": 8.621, "c": 20.733}, "sites": [["Zn", "6a", 0, 0, 0], ["Ni", "6a", 0, 0, 0.1399], ["Ti", "6a", 0, 0, 0.3528], ["P", "18b", 0.0391, 0.3719, 0.4127], ["O", "18b", 0.0027, 0.1894, 0.8068], ["O", "18b", 0.0216, 0.1833, 0.4216], ["O", "18b", 0.1334, 0.4653, 0.3511], ["O", "18b", 0.1661, 0.4839, 0.7402]]}}, "values": {"formation_energy_eV_per_atom": -2.314, "energy_above_hull_meV_per_atom": 75, "band_gap_eV": 0.0, "states_at_fermi_level_per_eV_per_atom": 0.09, "unenhanced_sommerfeld_coefficient_mJ_per_K2_per_mol_of_atoms": 0.2, "density_g_per_cm3": 3.55, "volume_Å3_per_atom": 11.86, "magnetic_order": "ferromagnetic", "kind_of_order_is_decided_in_this_method": true, "net_moment_μB_per_formula_unit": 1.0, "dimensions_of_bonding": 3, "is_polar": true, "nearest_neighbours_Å": {"P–O": 1.51, "Ti–O": 1.87, "Ni–O": 1.92, "Zn–O": 2.1}, "neighbours": {"Zn": "6 O (3 at 2.10 and 3 at 2.18 Å)", "Ni": "6 O (3 at 1.92 and 3 at 1.99 Å) [NiO₆ octahedron, angles 80 to 99°]", "Ti": "6 O (3 at 1.87 and 3 at 2.03 Å) [TiO₆ octahedron, angles 79 to 96°]", "P": "4 O (1 at 1.51, 2 at 1.54 and 1 at 1.55 Å)", "O1": "1 P at 1.54 Å and 1 Ti at 1.87 Å (P–O–Ti 156°)", "O2": "1 P at 1.55 Å, 1 Ti at 2.03 Å and 1 Zn at 2.18 Å", "O3": "1 P at 1.51 Å and 1 Ni at 1.92 Å (P–O–Ni 151°)", "O4": "1 P at 1.54 Å, 1 Ni at 1.99 Å and 1 Zn at 2.10 Å"}, "shortest_distances_of_other_pairs_Å": {"Zn–Ni": 2.84, "Zn–Ti": 2.98}, "lowest_mixture_of_other_formulas": [{"formula": "ZnNiP2O7", "space_group": "P2_1/c", "share_of_atoms": 0.428, "formation_energy_eV_per_atom": -2.194, "structure_is_from": "the Materials Project"}, {"formula": "NiTi2O2(PO4)2", "space_group": "P2_1/c", "share_of_atoms": 0.25, "formation_energy_eV_per_atom": -2.706, "structure_is_from": "the Materials Project"}, {"formula": "TiP2O7", "space_group": "P2_1/c", "share_of_atoms": 0.222, "formation_energy_eV_per_atom": -2.761, "structure_is_by_analogy": true}, {"formula": "Zn3(PO4)2", "space_group": "C2/c", "share_of_atoms": 0.072, "formation_energy_eV_per_atom": -2.224, "structure_is_from": "the Materials Project"}, {"formula": "O2", "share_of_atoms": 0.028}], "energy_above_that_mixture_meV_per_atom": 75}, "notes_on_the_results": {"notes": ["The states at the Fermi level are averaged over about 0.1 eV. Its bands overlap so little that this average may be what gives it most of them, so they and the Sommerfeld coefficient are only rough.", "Through its 6 O, Zn shares faces with 1 Ni and 1 Ti, and corners with 6 P. Through its 6 O, Ni shares a face with 1 Zn, and corners with 6 P. Through its 6 O, Ti shares a face with 1 Zn, and corners with 6 P. Through its 4 O, P shares corners with 2 Zn, 2 Ni and 2 Ti.", "No other structure of this formula was found to lie lower.", "A distortion to a lower symmetry shifts atoms by up to 0.02 Å, which is averaged out in the structure that is given. Before that averaging, Ni has 6 O at 1.91 to 2.01 Å.", "Occupations of the d shells' natural orbitals, out of 1 for each spin, with U = 2.4 eV on Ni and 1.4 eV on Ti: Ni, majority 1.00 × 3, 0.91, 0.84 and minority 1.00 × 3, 0.19, 0.17; Ti, 0.27 × 2, 0.17 × 2, 0.14 in both spins.", "The electrons with a U may settle in several states, and this is the lowest that a search found in this cell.", "It has no gap, as the valence and conduction bands overlap, by at least 0.07 eV.", "The crystal comes out as a metal with its U, which suits insulators: a U favours moments, and an order of charges or orbitals that would open a gap can be missed."]}, "run_times": {"relaxation_and_ground_state": ["The learned potential PET-OMat, first guess at the structure, which DFT may not use (36 atoms): 13 s on 4 vCPUs (AMD EPYC).", "r²SCAN+U single point, 7 runs (36 atoms): from 37 s (4×4×4 k-mesh, light settings) to 83 s (3×3×3 k-mesh, spin-polarised) on 4 vCPUs (AMD EPYC), summing to 7.5 min.", "r²SCAN+U single point, 19 runs (spin-polarised): from 13 s (36 atoms, 16 k-points, light settings) to 3.1 min (144 atoms, 16 k-points, light settings) on 16 vCPUs (AMD EPYC), summing to 20 min.", "r²SCAN+U search for the lowest filling of the orbitals, 2 runs (36 atoms, spin-polarised, light settings): 44 s (6 k-points) and 1.9 min (9 k-points) on 4 vCPUs (AMD EPYC).", "r²SCAN+U relaxation, 4 runs (36 atoms, spin-polarised): from 60 s (108 k-points, 7 steps) to 4.9 min (120 k-points, 14 steps) on 16 vCPUs (AMD EPYC), summing to 13 min.", "r²SCAN+U single point (36 atoms, 4×4×4 k-mesh, spin-polarised, light settings): 45 s on 16 vCPUs (AMD EPYC).", "r²SCAN+U single point with band energies, 4 runs (36 atoms, 6×6×6 k-mesh, spin-polarised): from 1.9 min (bands at 56 k-points) to 3.1 min (bands at 150 k-points) on 16 vCPUs (AMD EPYC), summing to 9.7 min.", "Together these used 12 vCPU-hours."]}}